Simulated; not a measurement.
{"series": "Capture at the (-1/-2) level of v_Si in α-quartz SiO₂, alone and with a neighbouring defect", "what_changes": "the neighbour", "about": "These values are gathered from the members' own records, and the series may have further members that aren't given here. A pair of members is compared in the methods that have both. The methods disagree on it if two put it in opposite orders, each by more than any stated margin, and it's otherwise too close to tell if one is within that margin. Signs are counted likewise. A percentage is null where the mean size is within the margin. Agreement between methods doesn't show that they're right.", "quantities": [{"quantity": "the level above the valence band, in eV", "methods_and_checks": ["DFT, in supercells of 120 to 224 sites, with the screened hybrid HSE06, r²SCAN with 1/ε∞ of exact exchange (DD-r²SCAN), the middle-range hybrid HISS and plain r²SCAN. Each has its own band edges and its own curves, along the line between the two charges' minima. A small v is a vacancy. HSE06's levels passed their lab check, missing 55 measured ones, mostly in Si, Ge and GaN, by 0.13 eV on average (10% of the gap), while HISS's and r²SCAN's failed it. HSE06's differences within a host missed by 0.14 eV, nearly their own mean size, its only three in oxides were about 0.4 eV too shallow, and no gate oxide or silicon nitride was checked."], "members": [{"member": "v_Si–H_i", "note": "-2 is never the stable charge. Its own record has further notes.", "HSE06": 4.54, "DD-r²SCAN": 6.04, "HISS": 5.21, "r²SCAN": 3.43}, {"member": "v_Si–Li_i", "note": "Its own record has further notes.", "HSE06": 4.12, "DD-r²SCAN": 5.7, "HISS": 4.92, "r²SCAN": 2.92}, {"member": "C_Si–v_Si", "note": "Its own record has further notes.", "HSE06": 4.02, "DD-r²SCAN": 6.01, "HISS": 4.8, "r²SCAN": 3.09}, {"member": "F_O–v_Si", "note": "Its own record has further notes.", "HSE06": 4.7, "HISS": 5.5, "r²SCAN": 3.53}, {"member": "P_Si–v_Si", "note": "-2 is never the stable charge. Its own record has further notes.", "HSE06": 5.23, "r²SCAN": 4.04}, {"member": "S_O–v_Si", "note": "-1 is never the stable charge. Its own record has further notes.", "HSE06": 5.26, "DD-r²SCAN": 6.92, "HISS": 5.9, "r²SCAN": 4.43}, {"member": "As_Si–v_Si", "note": "-2 is never the stable charge. Its own record has further notes.", "HSE06": 5.25, "r²SCAN": 4.07}], "agreement": {"margin": 0.03, "all methods": {"on_each_member's_sign": {"agree": 7, "disagree": 0}, "on_each_pair's_order": {"agree": 16, "disagree": 1, "too_close_to_tell": 4}}, "r²SCAN against HSE06": {"on_each_member's_sign": {"agree": 7, "disagree": 0}, "on_each_pair's_order": {"agree": 17, "disagree": 1, "too_close_to_tell": 3}, "mean_difference": -1.09, "mean_absolute_difference_as_percent_of_the_mean_size": 23.0, "mean_absolute_difference_in_changes_between_members_as_percent_of_their_mean_size": 25.5}, "HISS against HSE06": {"on_each_member's_sign": {"agree": 5, "disagree": 0}, "on_each_pair's_order": {"agree": 10, "disagree": 0}, "mean_difference": 0.738, "mean_absolute_difference_as_percent_of_the_mean_size": 16.3, "mean_absolute_difference_in_changes_between_members_as_percent_of_their_mean_size": 14.7}, "DD-r²SCAN against HSE06": {"on_each_member's_sign": {"agree": 4, "disagree": 0}, "on_each_pair's_order": {"agree": 4, "disagree": 1, "too_close_to_tell": 1}, "mean_difference": 1.68, "mean_absolute_difference_as_percent_of_the_mean_size": 37.5, "mean_absolute_difference_in_changes_between_members_as_percent_of_their_mean_size": 37.4}}}, {"quantity": "the mean of the two charges' relaxation energies, in eV", "methods_and_checks": ["DFT, in supercells of 120 to 224 sites, with the screened hybrid HSE06, r²SCAN with 1/ε∞ of exact exchange (DD-r²SCAN), the middle-range hybrid HISS and plain r²SCAN. Each has its own band edges and its own curves, along the line between the two charges' minima. A small v is a vacancy. These missed their lab check: 20 in HSE06, mostly in GaN, were too large by 0.17 eV on average (53% of their mean), as an offset and not a factor, though changes within a host were good to 28%."], "members": [{"member": "v_Si–H_i", "note": "-2 is never the stable charge. Its own record has further notes. HSE06's, HISS's and r²SCAN's rest on an extended curve.", "HSE06": 3.94, "DD-r²SCAN": 4.69, "HISS": 4.61, "r²SCAN": 3.28}, {"member": "v_Si–Li_i", "note": "Its own record has further notes.", "HSE06": 3.53, "DD-r²SCAN": 4.47, "HISS": 4.27, "r²SCAN": 2.89}, {"member": "C_Si–v_Si", "note": "Its own record has further notes.", "HSE06": 1.35, "DD-r²SCAN": 1.43, "HISS": 1.42, "r²SCAN": 1.19}, {"member": "F_O–v_Si", "note": "Its own record has further notes. r²SCAN's rests on an extended curve.", "HSE06": 3.7, "HISS": 4.43, "r²SCAN": 3.13}, {"member": "P_Si–v_Si", "note": "-2 is never the stable charge. Its own record has further notes. HSE06's and r²SCAN's rest on an extended curve.", "HSE06": 3.81, "r²SCAN": 3.32}, {"member": "S_O–v_Si", "note": "-1 is never the stable charge. Its own record has further notes.", "HSE06": 1.83, "DD-r²SCAN": 2.04, "HISS": 1.99, "r²SCAN": 1.68}, {"member": "As_Si–v_Si", "note": "-2 is never the stable charge. Its own record has further notes. HSE06's rests on an extended curve.", "HSE06": 3.8, "r²SCAN": 3.18}], "agreement": {"margin": 0.03, "all methods": {"on_each_member's_sign": {"agree": 7, "disagree": 0}, "on_each_pair's_order": {"agree": 19, "disagree": 1, "too_close_to_tell": 1}}, "r²SCAN against HSE06": {"on_each_member's_sign": {"agree": 7, "disagree": 0}, "on_each_pair's_order": {"agree": 19, "disagree": 1, "too_close_to_tell": 1}, "mean_difference": -0.47, "mean_absolute_difference_as_percent_of_the_mean_size": 15.0, "mean_absolute_difference_in_changes_between_members_as_percent_of_their_mean_size": 21.8}, "HISS against HSE06": {"on_each_member's_sign": {"agree": 5, "disagree": 0}, "on_each_pair's_order": {"agree": 10, "disagree": 0}, "mean_difference": 0.474, "mean_absolute_difference_as_percent_of_the_mean_size": 16.5, "mean_absolute_difference_in_changes_between_members_as_percent_of_their_mean_size": 27.1}, "DD-r²SCAN against HSE06": {"on_each_member's_sign": {"agree": 4, "disagree": 0}, "on_each_pair's_order": {"agree": 6, "disagree": 0}, "mean_difference": 0.495, "mean_absolute_difference_as_percent_of_the_mean_size": 18.6, "mean_absolute_difference_in_changes_between_members_as_percent_of_their_mean_size": 32.9}}}, {"quantity": "the classical barrier to capturing an electron, in eV, where the level is in the gap and the curves give one under 2.5", "methods_and_checks": ["DFT, in supercells of 120 to 224 sites, with the screened hybrid HSE06, r²SCAN with 1/ε∞ of exact exchange (DD-r²SCAN), the middle-range hybrid HISS and plain r²SCAN. Each has its own band edges and its own curves, along the line between the two charges' minima. A small v is a vacancy. These missed their lab check: half of 16 in HSE06 were 0.12 to 2.3 eV where the measured activation energy is under 0.09, so a high one doesn't show that the real capture is slow."], "members": [{"member": "v_Si–H_i", "note": "-2 is never the stable charge. Its own record has further notes.", "DD-r²SCAN": 0.06}, {"member": "v_Si–Li_i", "note": "Its own record has further notes.", "HSE06": 0.04, "DD-r²SCAN": 0.0, "HISS": 0.05, "r²SCAN": 0.02}, {"member": "C_Si–v_Si", "note": "Its own record has further notes."}, {"member": "F_O–v_Si", "note": "Its own record has further notes. r²SCAN's rests on an extended curve.", "HSE06": 0.09, "HISS": 0.09, "r²SCAN": 0.05}, {"member": "P_Si–v_Si", "note": "-2 is never the stable charge. Its own record has further notes."}, {"member": "S_O–v_Si", "note": "-1 is never the stable charge. Its own record has further notes.", "HSE06": 0.03, "HISS": 0.08, "r²SCAN": 0.01}, {"member": "As_Si–v_Si", "note": "-2 is never the stable charge. Its own record has further notes."}]}]}